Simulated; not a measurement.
{"formula": "V10Mo", "space_group": "C2/m", "property": "magnetic moments under pressure", "method": {"name": "r²SCAN, from cells of slightly less and more volume with the shape and atoms relaxed, at 0 K", "program": "dft", "known_error": "In our tests of r²SCAN on three strongly magnetic metals, the net moment's fall with pressure was within 12% of the measured one in two of them, but three times too small in YFe₂, and in 29 crystals whose d ln m/d ln V was 1 or more, another meta-GGA found no magnetic order in half, and typically differed by a factor of two in the rest."}, "caution": "The crystal's structure or ground state is in some doubt; see the notes after the results.", "values": {"log_moment_slope_with_log_volume": 11.2, "hydrostatic_bulk_modulus_GPa": 156}, "structure": {"cell": {"a": 12.349, "b": 4.245, "c": 6.571, "beta": 119.79}, "sites": [["V", "4i", 0.0897, 0, 0.4514], ["V", "4i", 0.1831, 0, 0.9079], ["V", "4i", 0.2763, 0, 0.3705], ["V", "4i", 0.3639, 0, 0.8183], ["V", "4i", 0.4522, 0, 0.2776], ["Mo", "2a", 0, 0, 0]], "relaxed_in": "r²SCAN", "starting_structure": "a guess, made by putting other elements into another crystal's structure, and relaxing or resizing it with learned potentials"}, "ground_state": {"method": "r²SCAN", "program": "dft", "energy_above_hull_meV_per_atom": 11, "magnetic_order": "antiferromagnetic", "kind_of_order_is_decided_in_this_method": false}, "notes_on_the_results": {"notes": ["With 2% less and more volume (steps of 0.02 in ln V), and the shape and atoms relaxed, in the same magnetic order, the pressure changes by +3.24 and −2.99 GPa, which is a bulk modulus of 156 GPa. Each 1% of volume changes a by 0.24%, b by 0.26% and c by 0.45%, and the angles too.", "The integral of the spin density's size, which is 0.59 μB per atom, changes by −24.10% when squeezed and by +20.72% when stretched, so d ln m/d ln V is 11.21.", "The remaining notes are on the crystal's structure and ground state.", "The magnetic order is undecided, since the lowest states are too close to rank with confidence. DFT often gives a metal weak moments that the real one lacks, so this one's may not be real."]}, "run_times": {"this_property": ["r²SCAN relaxation in a fixed cell, 8 runs (22 atoms, 320 k-points, spin-polarised): from 97 s (3 steps) to 2.5 min (4 steps) on 16 vCPUs (Intel Xeon), summing to 16 min."]}}